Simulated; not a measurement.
{"formula": "ScCoIrB2", "space_group": "I-4m2", "property": "Bader charges", "method": {"name": "r²SCAN, with Bader's analysis of the density", "program": "our DFT code", "known_error": "In our tests on over 100 crystals, our DFT code's and VASP's mean charges of an element differed by 0.01 e in the median, and by about 0.3 e at most, in perchlorates, where our DFT code's match a calculation with all the electrons."}, "notes": ["A Bader charge is not an oxidation state: in a salt it's usually smaller, and in an alloy it also counts how the atoms share the space.", "Our own script averages the atoms' charges, and gives any maximum of the density on a bond between two like atoms of a non-metal or metalloid to those atoms.", "Electrons between the atoms, as in an electride, count as an atom's unless the density has a maximum there.", "The values leave out spin–orbit coupling.", "The remaining notes are on the crystal's structure and ground state.", "r²SCAN puts the magnetic metals Cr, Fe and Co too low in energy beside many of their compounds, so one that has been made can seem unstable, most of all where that element is among its competing phases."], "values": {"mean_charges_e": {"Sc": 1.69, "Co": -0.05, "Ir": -1.05, "B": -0.29}, "mean_basin_volumes_Å3": {"Sc": 9.6, "Co": 11.0, "Ir": 17.6, "B": 9.0}}, "structure": {"cell": {"a": 3.624, "c": 8.56}, "sites": [["Sc", "2a", 0, 0, 0], ["Co", "2c", 0, 0.5, 0.25], ["Ir", "2d", 0, 0.5, 0.75], ["B", "4e", 0, 0, 0.3823]], "relaxed_in": "r²SCAN", "starting_structure": "a calculated one from the Open Quantum Materials Database"}, "ground_state": {"method": "r²SCAN", "program": "our DFT code", "energy_above_hull_meV_per_atom": 40, "magnetic_order": "none"}, "run_times": {"this_property": ["Our DFT code, r²SCAN single point with Bader charges (5 atoms, 1,600 k-points): 23 s on 4 vCPUs (AMD EPYC)."]}}